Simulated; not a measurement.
{"material": "amorphous Hf₂La₂O₇ on 4H-SiC", "family": "amorphous insulators on GaN and silicon carbide", "design": {"channel": "4H-SiC", "host": "Hf", "guest": "La", "share": 0.5, "nitrogen": 0}, "what": "one periodic stack of partly crystallised Hf₂La₂O₇ and 4H-SiC(0001), with two interfaces", "formula": "Hf16La16C120H24O68Si120", "method": "Quenched from the melt with the learned potential PET-MAD, and partly relaxed in r²SCAN with the channel's inner planes held. The barriers use this stack's line-up, HSE06 edges for the channel, and dielectric-dependent PBE0 edges for the vibrating glass. The channel is two mirrored halves, whose backs are capped with hydrogen and face each other across a gap.", "check_against_measurements": {"summary": "Barriers for holes were compared with 18 photoemission values from three groups, mostly of simple oxides on GaN. A change of insulator within one group's values was 0.63 eV off, against 1.03 eV for predicting no change, but among the metal oxides alone it was hardly better than predicting no change. Barriers for electrons failed the same check (1.6 eV off, no better than no change), and oxynitrides, the interface's own dipole and the other properties are unchecked.", "properties": {"barrier for holes": {"bar": "missed, with an error in a change of 0.63 eV, where 0.5 was allowed and predicting no change gives 1.03", "least_change_taken_as_resolved": "0.65 eV"}}, "failed": {"barrier for electrons": "an error in a change of 1.63 eV, against a bar of 0.50 and 1.60 for predicting no change"}}, "known_limit": "Against 12 measured cases on GaN and SiC, ten of this method's conduction edges were within about 0.8 eV, as often high as low. MgO's was about 3 eV too low, and that of an oxide of Al and Ti 1.5 eV too high. So a change in the barrier for electrons between insulators was no better than predicting none.", "caveats": ["By our own rule, a cell is partly crystallised if its cations' strongest Bragg peak is over half a perfect crystal's. Glassy ones have 0.15 to 0.4 of it, and some lie between.", "The hybrid's gaps of these glasses can miss those of real films by about 2 eV either way. Silica's is 9.9 eV against a measured 8.9 (Afanas'ev and Stesmans, 2000), and MgO's barriers on GaN are 2.3 eV for holes and 0.1 for electrons, against a measured 1.2 and 2.8 (Supardan and colleagues, 2019)."], "against_photoemission": "This very pair wasn't compared. In the check's Al₂Hf₂O₇ on 4H-SiC, the insulator's conduction edge over the channel's valence edge is 0.24 eV below one group's measured value, and the barrier for holes is 1.01 eV above one group's measured value. In the check's HfO₂ on 4H-SiC, the insulator's conduction edge over the channel's valence edge is 0.23 eV above one group's measured value, and the barrier for holes is 0.57 eV above one group's measured value. This design may miss by another amount.", "quench_ps": 13.8, "partly_crystallised": true, "strongest_bragg_peak_of_the_cations": 0.611, "barriers_ev": {"electrons": 0.791, "holes": 1.84}, "r2scan_gap_at_one_k_point_ev": 1.293, "largest_force_left_ev_angstrom": 0.027, "structure_from_learned_potential": {"lattice_angstrom": [[9.228, 5.328, 0.0], [-9.228, 5.328, 0.0], [0.0, 0.0, 44.482]], "sites_fractional": [["Si", 0.999, 0.5001, 0.6175], ["Si", 0.168, 0.8308, 0.6174], ["Si", 0.9981, 0.9997, 0.6174], ["Si", 0.1654, 0.3328, 0.6168], ["Si", 0.3389, 0.6665, 0.6157], ["Si", 0.3299, 0.1667, 0.617], ["Si", 0.5009, 0.5017, 0.6083], ["Si", 0.6649, 0.8383, 0.6162], ["Si", 0.4961, 0.0012, 0.6151], ["Si", 0.6649, 0.3375, 0.617], ["Si", 0.8363, 0.6684, 0.6166], ["Si", 0.8275, 0.1656, 0.6175], ["C", 0.1682, 0.6646, 0.6027], ["C", 0.33, 0.0008, 0.602], ["C", 0.1639, 0.1662, 0.6025], ["C", 0.331, 0.4976, 0.6005], ["C", 0.5, 0.8355, 0.6011], ["C", 0.4979, 0.3317, 0.6012], ["C", 0.6695, 0.6717, 0.602], ["C", 0.833, 0.0018, 0.6023], ["C", 0.6648, 0.1698, 0.6023], ["C", 0.8335, 0.5014, 0.6023], ["C", 0.0015, 0.8345, 0.6026], ["C", 0.9977, 0.3322, 0.6033], ["Si", 0.1667, 0.6664, 0.56], ["Si", 0.3322, 0.9999, 0.5597], ["Si", 0.1656, 0.1661, 0.5599], ["Si", 0.3322, 0.4992, 0.5584], ["Si", 0.5, 0.834, 0.5592], ["Si", 0.4995, 0.3322, 0.5588], ["Si", 0.6677, 0.668, 0.559], ["Si", 0.8335, 0.0008, 0.5598], ["Si", 0.6668, 0.1676, 0.5598], ["Si", 0.8339, 0.5003, 0.5599], ["Si", 0.0006, 0.8337, 0.56], ["Si", 0.9993, 0.3329, 0.5602], ["C", 0.1667, 0.5, 0.5454], ["C", 0.3333, 0.8333, 0.5454], ["C", 0.1667, 1.0, 0.5454], ["C", 0.3333, 0.3333, 0.5454], ["C", 0.5, 0.6667, 0.5454], ["C", 0.5, 0.1667, 0.5454], ["C", 0.6667, 0.5, 0.5454], ["C", 0.8333, 0.8333, 0.5454], ["C", 0.6667, 1.0, 0.5454], ["C", 0.8333, 0.3333, 0.5454], ["C", 0.0, 0.6667, 0.5454], ["C", 0.0, 0.1667, 0.5454], ["Si", 0.1667, 0.5, 0.5029], ["Si", 0.3333, 0.8333, 0.5029], ["Si", 0.1667, 1.0, 0.5029], ["Si", 0.3333, 0.3333, 0.5029], ["Si", 0.5, 0.6667, 0.5029], ["Si", 0.5, 0.1667, 0.5029], ["Si", 0.6667, 0.5, 0.5029], ["Si", 0.8333, 0.8333, 0.5029], ["Si", 0.6667, 1.0, 0.5029], ["Si", 0.8333, 0.3333, 0.5029], ["Si", 0.0, 0.6667, 0.5029], ["Si", 0.0, 0.1667, 0.5029], ["C", 0.1667, 0.6667, 0.4887], ["C", 0.3333, 0.0, 0.4887], ["C", 0.1667, 0.1667, 0.4887], ["C", 0.3333, 0.5, 0.4887], ["C", 0.5, 0.8333, 0.4887], ["C", 0.5, 0.3333, 0.4887], ["C", 0.6667, 0.6667, 0.4887], ["C", 0.8333, 0.0, 0.4887], ["C", 0.6667, 0.1667, 0.4887], ["C", 0.8333, 0.5, 0.4887], ["C", 0.0, 0.8333, 0.4887], ["C", 0.0, 0.3333, 0.4887], ["Si", 0.1667, 0.6667, 0.4462], ["Si", 0.3333, 0.0, 0.4462], ["Si", 0.1667, 0.1667, 0.4462], ["Si", 0.3333, 0.5, 0.4462], ["Si", 0.5, 0.8333, 0.4462], ["Si", 0.5, 0.3333, 0.4462], ["Si", 0.6667, 0.6667, 0.4462], ["Si", 0.8333, 0.0, 0.4462], ["Si", 0.6667, 0.1667, 0.4462], ["Si", 0.8333, 0.5, 0.4462], ["Si", 0.0, 0.8333, 0.4462], ["Si", 0.0, 0.3333, 0.4462], ["C", 1.0, 0.5, 0.4322], ["C", 0.1667, 0.8333, 0.4322], ["C", 0.0, 0.0, 0.4322], ["C", 0.1667, 0.3333, 0.4322], ["C", 0.3333, 0.6667, 0.4322], ["C", 0.3333, 0.1667, 0.4322], ["C", 0.5, 0.5, 0.4322], ["C", 0.6667, 0.8333, 0.4322], ["C", 0.5, 1.0, 0.4322], ["C", 0.6667, 0.3333, 0.4322], ["C", 0.8333, 0.6667, 0.4322], ["C", 0.8333, 0.1667, 0.4322], ["Si", 1.0, 0.5, 0.3897], ["Si", 0.1667, 0.8333, 0.3897], ["Si", 0.0, 0.0, 0.3897], ["Si", 0.1667, 0.3333, 0.3897], ["Si", 0.3333, 0.6667, 0.3897], ["Si", 0.3333, 0.1667, 0.3897], ["Si", 0.5, 0.5, 0.3897], ["Si", 0.6667, 0.8333, 0.3897], ["Si", 0.5, 1.0, 0.3897], ["Si", 0.6667, 0.3333, 0.3897], ["Si", 0.8333, 0.6667, 0.3897], ["Si", 0.8333, 0.1667, 0.3897], ["C", 0.1667, 0.6667, 0.3755], ["C", 0.3333, 0.0, 0.3755], ["C", 0.1667, 0.1667, 0.3755], ["C", 0.3333, 0.5, 0.3755], ["C", 0.5, 0.8333, 0.3755], ["C", 0.5, 0.3333, 0.3755], ["C", 0.6667, 0.6667, 0.3755], ["C", 0.8333, 0.0, 0.3755], ["C", 0.6667, 0.1667, 0.3755], ["C", 0.8333, 0.5, 0.3755], ["C", 0.0, 0.8333, 0.3755], ["C", 0.0, 0.3333, 0.3755], ["H", 0.1667, 0.6667, 0.3514], ["H", 0.3333, 0.0, 0.3514], ["H", 0.1667, 0.1667, 0.3514], ["H", 0.3333, 0.5, 0.3514], ["H", 0.5, 0.8333, 0.3514], ["H", 0.5, 0.3333, 0.3514], ["H", 0.6667, 0.6667, 0.3514], ["H", 0.8333, 0.0, 0.3514], ["H", 0.6667, 0.1667, 0.3514], ["H", 0.8333, 0.5, 0.3514], ["H", 0.0, 0.8333, 0.3514], ["H", 0.0, 0.3333, 0.3514], ["Si", 0.0028, 0.5077, 0.0003], ["Si", 0.1648, 0.8371, 0.0006], ["Si", 0.9968, 0.9983, 0.999], ["Si", 0.1648, 0.3341, 0.9988], ["Si", 0.3325, 0.6719, 0.0007], ["Si", 0.3278, 0.1662, 0.9985], ["Si", 0.5035, 0.495, 0.9993], ["Si", 0.6629, 0.8284, 0.0001], ["Si", 0.4977, 0.0016, 0.0006], ["Si", 0.6745, 0.3347, 0.9994], ["Si", 0.8324, 0.6674, 0.0], ["Si", 0.8314, 0.1628, 0.0005], ["C", 0.1676, 0.671, 0.015], ["C", 0.3321, 0.0026, 0.0137], ["C", 0.163, 0.1669, 0.0134], ["C", 0.3344, 0.5013, 0.0123], ["C", 0.4999, 0.8353, 0.0143], ["C", 0.5007, 0.3286, 0.0132], ["C", 0.6646, 0.6644, 0.0141], ["C", 0.8309, 0.9966, 0.0139], ["C", 0.667, 0.1656, 0.0143], ["C", 0.835, 0.5028, 0.0143], ["C", 0.9983, 0.8348, 0.0143], ["C", 0.9983, 0.3348, 0.0129], ["Si", 0.1667, 0.6675, 0.057], ["Si", 0.3332, 0.0009, 0.0565], ["Si", 0.166, 0.1666, 0.0562], ["Si", 0.3336, 0.5, 0.0559], ["Si", 0.5001, 0.8337, 0.0568], ["Si", 0.5001, 0.3322, 0.0561], ["Si", 0.6662, 0.6661, 0.0566], ["Si", 0.833, 0.9992, 0.0565], ["Si", 0.6666, 0.1665, 0.0567], ["Si", 0.8335, 0.5005, 0.0566], ["Si", 0.9996, 0.8337, 0.0566], ["Si", 0.9997, 0.3335, 0.0562], ["C", 0.1667, 0.5, 0.0706], ["C", 0.3333, 0.8333, 0.0706], ["C", 0.1667, 1.0, 0.0706], ["C", 0.3333, 0.3333, 0.0706], ["C", 0.5, 0.6667, 0.0706], ["C", 0.5, 0.1667, 0.0706], ["C", 0.6667, 0.5, 0.0706], ["C", 0.8333, 0.8333, 0.0706], ["C", 0.6667, 1.0, 0.0706], ["C", 0.8333, 0.3333, 0.0706], ["C", 0.0, 0.6667, 0.0706], ["C", 0.0, 0.1667, 0.0706], ["Si", 0.1667, 0.5, 0.1132], ["Si", 0.3333, 0.8333, 0.1132], ["Si", 0.1667, 1.0, 0.1132], ["Si", 0.3333, 0.3333, 0.1132], ["Si", 0.5, 0.6667, 0.1132], ["Si", 0.5, 0.1667, 0.1132], ["Si", 0.6667, 0.5, 0.1132], ["Si", 0.8333, 0.8333, 0.1132], ["Si", 0.6667, 1.0, 0.1132], ["Si", 0.8333, 0.3333, 0.1132], ["Si", 0.0, 0.6667, 0.1132], ["Si", 0.0, 0.1667, 0.1132], ["C", 0.1667, 0.6667, 0.1274], ["C", 0.3333, 0.0, 0.1274], ["C", 0.1667, 0.1667, 0.1274], ["C", 0.3333, 0.5, 0.1274], ["C", 0.5, 0.8333, 0.1274], ["C", 0.5, 0.3333, 0.1274], ["C", 0.6667, 0.6667, 0.1274], ["C", 0.8333, 0.0, 0.1274], ["C", 0.6667, 0.1667, 0.1274], ["C", 0.8333, 0.5, 0.1274], ["C", 0.0, 0.8333, 0.1274], ["C", 0.0, 0.3333, 0.1274], ["Si", 0.1667, 0.6667, 0.1698], ["Si", 0.3333, 0.0, 0.1698], ["Si", 0.1667, 0.1667, 0.1698], ["Si", 0.3333, 0.5, 0.1698], ["Si", 0.5, 0.8333, 0.1698], ["Si", 0.5, 0.3333, 0.1698], ["Si", 0.6667, 0.6667, 0.1698], ["Si", 0.8333, 0.0, 0.1698], ["Si", 0.6667, 0.1667, 0.1698], ["Si", 0.8333, 0.5, 0.1698], ["Si", 0.0, 0.8333, 0.1698], ["Si", 0.0, 0.3333, 0.1698], ["C", 1.0, 0.5, 0.1838], ["C", 0.1667, 0.8333, 0.1838], ["C", 0.0, 0.0, 0.1838], ["C", 0.1667, 0.3333, 0.1838], ["C", 0.3333, 0.6667, 0.1838], ["C", 0.3333, 0.1667, 0.1838], ["C", 0.5, 0.5, 0.1838], ["C", 0.6667, 0.8333, 0.1838], ["C", 0.5, 1.0, 0.1838], ["C", 0.6667, 0.3333, 0.1838], ["C", 0.8333, 0.6667, 0.1838], ["C", 0.8333, 0.1667, 0.1838], ["Si", 1.0, 0.5, 0.2264], ["Si", 0.1667, 0.8333, 0.2264], ["Si", 0.0, 0.0, 0.2264], ["Si", 0.1667, 0.3333, 0.2264], ["Si", 0.3333, 0.6667, 0.2264], ["Si", 0.3333, 0.1667, 0.2264], ["Si", 0.5, 0.5, 0.2264], ["Si", 0.6667, 0.8333, 0.2264], ["Si", 0.5, 1.0, 0.2264], ["Si", 0.6667, 0.3333, 0.2264], ["Si", 0.8333, 0.6667, 0.2264], ["Si", 0.8333, 0.1667, 0.2264], ["C", 0.1667, 0.6667, 0.2406], ["C", 0.3333, 0.0, 0.2406], ["C", 0.1667, 0.1667, 0.2406], ["C", 0.3333, 0.5, 0.2406], ["C", 0.5, 0.8333, 0.2406], ["C", 0.5, 0.3333, 0.2406], ["C", 0.6667, 0.6667, 0.2406], ["C", 0.8333, 0.0, 0.2406], ["C", 0.6667, 0.1667, 0.2406], ["C", 0.8333, 0.5, 0.2406], ["C", 0.0, 0.8333, 0.2406], ["C", 0.0, 0.3333, 0.2406], ["H", 0.1667, 0.6667, 0.2646], ["H", 0.3333, 0.0, 0.2646], ["H", 0.1667, 0.1667, 0.2646], ["H", 0.3333, 0.5, 0.2646], ["H", 0.5, 0.8333, 0.2646], ["H", 0.5, 0.3333, 0.2646], ["H", 0.6667, 0.6667, 0.2646], ["H", 0.8333, 0.0, 0.2646], ["H", 0.6667, 0.1667, 0.2646], ["H", 0.8333, 0.5, 0.2646], ["H", 0.0, 0.8333, 0.2646], ["H", 0.0, 0.3333, 0.2646], ["O", 0.991, 0.9946, 0.6546], ["O", 0.9677, 0.4277, 0.8704], ["O", 0.3616, 0.6512, 0.651], ["La", 0.9686, 0.2101, 0.8508], ["La", 0.4184, 0.3691, 0.8594], ["O", 0.7293, 0.8997, 0.7726], ["O", 0.963, 0.8714, 0.7135], ["O", 0.5122, 0.4817, 0.9628], ["O", 0.0199, 0.5305, 0.9637], ["O", 0.4193, 0.6101, 0.8773], ["O", 0.8704, 0.5097, 0.8147], ["O", 0.7648, 0.7628, 0.8997], ["O", 0.1666, 0.5182, 0.9159], ["Hf", 0.6484, 0.9989, 0.7991], ["O", 0.8988, 0.73, 0.7768], ["O", 0.159, 0.33, 0.9616], ["O", 0.1364, 0.1676, 0.7284], ["O", 0.5695, 0.1168, 0.7769], ["La", 0.1864, 0.9145, 0.8709], ["La", 0.2022, 0.988, 0.6912], ["O", 0.4651, 0.5417, 0.7699], ["La", 0.0006, 0.215, 0.6912], ["O", 0.6721, 0.9216, 0.8413], ["O", 0.8113, 0.1556, 0.6543], ["O", 0.4525, 0.3201, 0.7159], ["Hf", 0.1742, 0.703, 0.9356], ["O", 0.5858, 0.8824, 0.8996], ["O", 0.7351, 0.4093, 0.748], ["Hf", 0.2909, 0.8447, 0.7539], ["O", 0.5772, 0.3185, 0.8259], ["O", 0.4451, 0.814, 0.7755], ["Hf", 0.6318, 0.751, 0.8673], ["Hf", 0.6489, 0.9886, 0.9398], ["Hf", 0.1969, 0.5762, 0.872], ["O", 0.2202, 0.9245, 0.7875], ["O", 0.6508, 0.4173, 0.8847], ["O", 0.6003, 0.6045, 0.8355], ["O", 0.8529, 0.1705, 0.7992], ["O", 0.1573, 0.7605, 0.7194], ["O", 0.6797, 0.1539, 0.9117], ["O", 0.0898, 0.9894, 0.9084], ["La", 0.8103, 0.4588, 0.6919], ["O", 0.652, 0.825, 0.9628], ["O", 0.4916, 0.9978, 0.6513], ["Hf", 0.542, 0.219, 0.7396], ["O", 0.9937, 0.4982, 0.6542], ["O", 0.2741, 0.1436, 0.8358], ["Hf", 0.3074, 0.3493, 0.7473], ["O", 0.3571, 0.0303, 0.7314], ["Hf", 0.9216, 0.8078, 0.9295], ["La", 0.5196, 0.26, 0.9287], ["O", 0.1773, 0.3414, 0.6535], ["O", 0.8344, 0.6752, 0.6532], ["O", 0.1397, 0.6374, 0.7759], ["La", 0.941, 0.3867, 0.7676], ["O", 0.4562, 0.8446, 0.709], ["O", 0.0037, 0.1985, 0.9036], ["O", 0.1961, 0.4168, 0.8445], ["O", 0.3296, 0.688, 0.9636], ["La", 0.206, 0.6237, 0.6884], ["O", 0.9927, 0.9949, 0.9614], ["O", 0.1728, 0.8224, 0.6537], ["O", 0.7352, 0.1956, 0.8527], ["O", 0.0028, 0.8323, 0.8369], ["O", 0.5002, 0.004, 0.9629], ["O", 0.773, 0.9692, 0.705], ["La", 0.3071, 0.5864, 0.8015], ["O", 0.3215, 0.4899, 0.7137], ["O", 0.8313, 0.6754, 0.9637], ["O", 0.6536, 0.6391, 0.7002], ["Hf", 0.8144, 0.8197, 0.6816], ["O", 0.4164, 0.261, 0.7734], ["La", 0.5624, 0.7406, 0.7364], ["Hf", 0.7664, 0.3948, 0.8531], ["O", 0.6682, 0.8469, 0.6528], ["O", 0.7008, 0.3355, 0.9633], ["Hf", 0.5625, 0.0298, 0.8727], ["Hf", 0.04, 0.7222, 0.8074], ["La", 0.9178, 0.3458, 0.9274], ["O", 0.8235, 0.1445, 0.9631], ["O", 0.3313, 0.1803, 0.6533], ["Hf", 0.4062, 0.1229, 0.8077], ["O", 0.655, 0.3563, 0.6529], ["O", 0.3278, 0.3176, 0.9093], ["O", 0.1615, 0.8414, 0.9638], ["O", 0.0114, 0.7008, 0.9112], ["Hf", 0.1428, 0.1728, 0.9314], ["La", 0.6681, 0.5263, 0.7894], ["La", 0.4105, 0.5668, 0.9318], ["O", 0.1797, 0.6904, 0.8378], ["Hf", 0.618, 0.0037, 0.6842], ["O", 0.3095, 0.1639, 0.9616], ["La", 0.9663, 0.9575, 0.7616], ["La", 0.4386, 0.4375, 0.6749], ["O", 0.6534, 0.1816, 0.7065], ["O", 0.1666, 0.3764, 0.7738], ["O", 0.4696, 0.9931, 0.83], ["O", 0.9808, 0.4003, 0.7148], ["O", 0.2874, 0.78, 0.8962], ["O", 0.4296, 0.0974, 0.8855]]}, "structure_after_r2scan": {"lattice_angstrom": [[9.228, 5.328, 0.0], [-9.228, 5.328, 0.0], [0.0, 0.0, 44.482]], "sites_fractional": [["Si", 1.0, 0.4993, 0.6177], ["Si", 0.1681, 0.8296, 0.6174], ["Si", 0.9987, 0.9988, 0.6171], ["Si", 0.1651, 0.3313, 0.6169], ["Si", 0.3403, 0.6672, 0.6158], ["Si", 0.3288, 0.1651, 0.6171], ["Si", 0.5004, 0.5011, 0.605], ["Si", 0.6649, 0.838, 0.6163], ["Si", 0.4964, 0.0005, 0.6159], ["Si", 0.666, 0.3377, 0.6173], ["Si", 0.8378, 0.6668, 0.6164], ["Si", 0.8283, 0.1648, 0.6177], ["C", 0.1689, 0.6639, 0.6027], ["C", 0.3309, 0.0003, 0.6023], ["C", 0.1641, 0.1655, 0.6024], ["C", 0.3311, 0.4971, 0.6006], ["C", 0.5006, 0.8357, 0.6013], ["C", 0.4979, 0.3318, 0.6015], ["C", 0.669, 0.6699, 0.6024], ["C", 0.8331, 0.0008, 0.6023], ["C", 0.6648, 0.1693, 0.6029], ["C", 0.8342, 0.5003, 0.6023], ["C", 0.0017, 0.8337, 0.6025], ["C", 0.9981, 0.3316, 0.6034], ["Si", 0.167, 0.6664, 0.5602], ["Si", 0.3321, 0.9996, 0.56], ["Si", 0.1652, 0.1655, 0.56], ["Si", 0.3314, 0.4989, 0.5581], ["Si", 0.5001, 0.8345, 0.5594], ["Si", 0.4993, 0.3315, 0.5584], ["Si", 0.6683, 0.6685, 0.5586], ["Si", 0.8334, 0.0009, 0.56], ["Si", 0.667, 0.1675, 0.5602], ["Si", 0.8344, 0.4999, 0.5599], ["Si", 0.0011, 0.8335, 0.5601], ["Si", 0.9991, 0.3323, 0.5604], ["C", 0.1667, 0.5, 0.5454], ["C", 0.3333, 0.8333, 0.5454], ["C", 0.1667, 1.0, 0.5454], ["C", 0.3333, 0.3333, 0.5454], ["C", 0.5, 0.6667, 0.5454], ["C", 0.5, 0.1667, 0.5454], ["C", 0.6667, 0.5, 0.5454], ["C", 0.8333, 0.8333, 0.5454], ["C", 0.6667, 1.0, 0.5454], ["C", 0.8333, 0.3333, 0.5454], ["C", 0.0, 0.6667, 0.5454], ["C", 0.0, 0.1667, 0.5454], ["Si", 0.1667, 0.5, 0.5029], ["Si", 0.3333, 0.8333, 0.5029], ["Si", 0.1667, 1.0, 0.5029], ["Si", 0.3333, 0.3333, 0.5029], ["Si", 0.5, 0.6667, 0.5029], ["Si", 0.5, 0.1667, 0.5029], ["Si", 0.6667, 0.5, 0.5029], ["Si", 0.8333, 0.8333, 0.5029], ["Si", 0.6667, 1.0, 0.5029], ["Si", 0.8333, 0.3333, 0.5029], ["Si", 0.0, 0.6667, 0.5029], ["Si", 0.0, 0.1667, 0.5029], ["C", 0.1667, 0.6667, 0.4887], ["C", 0.3333, 0.0, 0.4887], ["C", 0.1667, 0.1667, 0.4887], ["C", 0.3333, 0.5, 0.4887], ["C", 0.5, 0.8333, 0.4887], ["C", 0.5, 0.3333, 0.4887], ["C", 0.6667, 0.6667, 0.4887], ["C", 0.8333, 0.0, 0.4887], ["C", 0.6667, 0.1667, 0.4887], ["C", 0.8333, 0.5, 0.4887], ["C", 0.0, 0.8333, 0.4887], ["C", 0.0, 0.3333, 0.4887], ["Si", 0.1667, 0.6667, 0.4462], ["Si", 0.3333, 0.0, 0.4462], ["Si", 0.1667, 0.1667, 0.4462], ["Si", 0.3333, 0.5, 0.4462], ["Si", 0.5, 0.8333, 0.4462], ["Si", 0.5, 0.3333, 0.4462], ["Si", 0.6667, 0.6667, 0.4462], ["Si", 0.8333, 0.0, 0.4462], ["Si", 0.6667, 0.1667, 0.4462], ["Si", 0.8333, 0.5, 0.4462], ["Si", 0.0, 0.8333, 0.4462], ["Si", 0.0, 0.3333, 0.4462], ["C", 1.0, 0.5, 0.4322], ["C", 0.1667, 0.8333, 0.4322], ["C", 0.0, 0.0, 0.4322], ["C", 0.1667, 0.3333, 0.4322], ["C", 0.3333, 0.6667, 0.4322], ["C", 0.3333, 0.1667, 0.4322], ["C", 0.5, 0.5, 0.4322], ["C", 0.6667, 0.8333, 0.4322], ["C", 0.5, 1.0, 0.4322], ["C", 0.6667, 0.3333, 0.4322], ["C", 0.8333, 0.6667, 0.4322], ["C", 0.8333, 0.1667, 0.4322], ["Si", 1.0, 0.5, 0.3897], ["Si", 0.1667, 0.8333, 0.3897], ["Si", 0.0, 0.0, 0.3897], ["Si", 0.1667, 0.3333, 0.3897], ["Si", 0.3333, 0.6667, 0.3897], ["Si", 0.3333, 0.1667, 0.3897], ["Si", 0.5, 0.5, 0.3897], ["Si", 0.6667, 0.8333, 0.3897], ["Si", 0.5, 1.0, 0.3897], ["Si", 0.6667, 0.3333, 0.3897], ["Si", 0.8333, 0.6667, 0.3897], ["Si", 0.8333, 0.1667, 0.3897], ["C", 0.1667, 0.6667, 0.3755], ["C", 0.3333, 0.0, 0.3755], ["C", 0.1667, 0.1667, 0.3755], ["C", 0.3333, 0.5, 0.3755], ["C", 0.5, 0.8333, 0.3755], ["C", 0.5, 0.3333, 0.3755], ["C", 0.6667, 0.6667, 0.3755], ["C", 0.8333, 0.0, 0.3755], ["C", 0.6667, 0.1667, 0.3755], ["C", 0.8333, 0.5, 0.3755], ["C", 0.0, 0.8333, 0.3755], ["C", 0.0, 0.3333, 0.3755], ["H", 0.1667, 0.6667, 0.3514], ["H", 0.3333, 0.0, 0.3514], ["H", 0.1667, 0.1667, 0.3514], ["H", 0.3333, 0.5, 0.3514], ["H", 0.5, 0.8333, 0.3514], ["H", 0.5, 0.3333, 0.3514], ["H", 0.6667, 0.6667, 0.3514], ["H", 0.8333, 0.0, 0.3514], ["H", 0.6667, 0.1667, 0.3514], ["H", 0.8333, 0.5, 0.3514], ["H", 0.0, 0.8333, 0.3514], ["H", 0.0, 0.3333, 0.3514], ["Si", 0.003, 0.5061, 0.0004], ["Si", 0.1655, 0.8357, 0.0006], ["Si", 0.9982, 0.9978, 0.9992], ["Si", 0.1652, 0.3327, 0.999], ["Si", 0.3334, 0.6705, 0.0009], ["Si", 0.3293, 0.1656, 0.9989], ["Si", 0.5041, 0.4947, 0.9997], ["Si", 0.6638, 0.8281, 0.0004], ["Si", 0.4989, 0.0008, 0.0007], ["Si", 0.6747, 0.3343, 0.9997], ["Si", 0.8334, 0.6674, 0.0002], ["Si", 0.8319, 0.1623, 0.0007], ["C", 0.168, 0.6697, 0.015], ["C", 0.3329, 0.0014, 0.0137], ["C", 0.1642, 0.1663, 0.0136], ["C", 0.3347, 0.5002, 0.0125], ["C", 0.5004, 0.8344, 0.0145], ["C", 0.5014, 0.3285, 0.0135], ["C", 0.6656, 0.6642, 0.0143], ["C", 0.8321, 0.9963, 0.014], ["C", 0.6675, 0.1652, 0.0145], ["C", 0.8356, 0.5024, 0.0144], ["C", 0.9996, 0.8343, 0.0144], ["C", 0.9989, 0.3339, 0.013], ["Si", 0.1667, 0.6673, 0.0569], ["Si", 0.3333, 0.0005, 0.0564], ["Si", 0.1661, 0.1664, 0.0562], ["Si", 0.3336, 0.4998, 0.0559], ["Si", 0.5001, 0.8336, 0.0568], ["Si", 0.5002, 0.332, 0.0561], ["Si", 0.6664, 0.6661, 0.0565], ["Si", 0.8332, 0.999, 0.0565], ["Si", 0.6666, 0.1663, 0.0567], ["Si", 0.8336, 0.5005, 0.0565], ["Si", 0.9999, 0.8337, 0.0566], ["Si", 0.9996, 0.3333, 0.0562], ["C", 0.1667, 0.5, 0.0706], ["C", 0.3333, 0.8333, 0.0706], ["C", 0.1667, 1.0, 0.0706], ["C", 0.3333, 0.3333, 0.0706], ["C", 0.5, 0.6667, 0.0706], ["C", 0.5, 0.1667, 0.0706], ["C", 0.6667, 0.5, 0.0706], ["C", 0.8333, 0.8333, 0.0706], ["C", 0.6667, 1.0, 0.0706], ["C", 0.8333, 0.3333, 0.0706], ["C", 0.0, 0.6667, 0.0706], ["C", 0.0, 0.1667, 0.0706], ["Si", 0.1667, 0.5, 0.1132], ["Si", 0.3333, 0.8333, 0.1132], ["Si", 0.1667, 1.0, 0.1132], ["Si", 0.3333, 0.3333, 0.1132], ["Si", 0.5, 0.6667, 0.1132], ["Si", 0.5, 0.1667, 0.1132], ["Si", 0.6667, 0.5, 0.1132], ["Si", 0.8333, 0.8333, 0.1132], ["Si", 0.6667, 1.0, 0.1132], ["Si", 0.8333, 0.3333, 0.1132], ["Si", 0.0, 0.6667, 0.1132], ["Si", 0.0, 0.1667, 0.1132], ["C", 0.1667, 0.6667, 0.1274], ["C", 0.3333, 0.0, 0.1274], ["C", 0.1667, 0.1667, 0.1274], ["C", 0.3333, 0.5, 0.1274], ["C", 0.5, 0.8333, 0.1274], ["C", 0.5, 0.3333, 0.1274], ["C", 0.6667, 0.6667, 0.1274], ["C", 0.8333, 0.0, 0.1274], ["C", 0.6667, 0.1667, 0.1274], ["C", 0.8333, 0.5, 0.1274], ["C", 0.0, 0.8333, 0.1274], ["C", 0.0, 0.3333, 0.1274], ["Si", 0.1667, 0.6667, 0.1698], ["Si", 0.3333, 0.0, 0.1698], ["Si", 0.1667, 0.1667, 0.1698], ["Si", 0.3333, 0.5, 0.1698], ["Si", 0.5, 0.8333, 0.1698], ["Si", 0.5, 0.3333, 0.1698], ["Si", 0.6667, 0.6667, 0.1698], ["Si", 0.8333, 0.0, 0.1698], ["Si", 0.6667, 0.1667, 0.1698], ["Si", 0.8333, 0.5, 0.1698], ["Si", 0.0, 0.8333, 0.1698], ["Si", 0.0, 0.3333, 0.1698], ["C", 1.0, 0.5, 0.1838], ["C", 0.1667, 0.8333, 0.1838], ["C", 0.0, 0.0, 0.1838], ["C", 0.1667, 0.3333, 0.1838], ["C", 0.3333, 0.6667, 0.1838], ["C", 0.3333, 0.1667, 0.1838], ["C", 0.5, 0.5, 0.1838], ["C", 0.6667, 0.8333, 0.1838], ["C", 0.5, 1.0, 0.1838], ["C", 0.6667, 0.3333, 0.1838], ["C", 0.8333, 0.6667, 0.1838], ["C", 0.8333, 0.1667, 0.1838], ["Si", 1.0, 0.5, 0.2264], ["Si", 0.1667, 0.8333, 0.2264], ["Si", 0.0, 0.0, 0.2264], ["Si", 0.1667, 0.3333, 0.2264], ["Si", 0.3333, 0.6667, 0.2264], ["Si", 0.3333, 0.1667, 0.2264], ["Si", 0.5, 0.5, 0.2264], ["Si", 0.6667, 0.8333, 0.2264], ["Si", 0.5, 1.0, 0.2264], ["Si", 0.6667, 0.3333, 0.2264], ["Si", 0.8333, 0.6667, 0.2264], ["Si", 0.8333, 0.1667, 0.2264], ["C", 0.1667, 0.6667, 0.2406], ["C", 0.3333, 0.0, 0.2406], ["C", 0.1667, 0.1667, 0.2406], ["C", 0.3333, 0.5, 0.2406], ["C", 0.5, 0.8333, 0.2406], ["C", 0.5, 0.3333, 0.2406], ["C", 0.6667, 0.6667, 0.2406], ["C", 0.8333, 0.0, 0.2406], ["C", 0.6667, 0.1667, 0.2406], ["C", 0.8333, 0.5, 0.2406], ["C", 0.0, 0.8333, 0.2406], ["C", 0.0, 0.3333, 0.2406], ["H", 0.1667, 0.6667, 0.2646], ["H", 0.3333, 0.0, 0.2646], ["H", 0.1667, 0.1667, 0.2646], ["H", 0.3333, 0.5, 0.2646], ["H", 0.5, 0.8333, 0.2646], ["H", 0.5, 0.3333, 0.2646], ["H", 0.6667, 0.6667, 0.2646], ["H", 0.8333, 0.0, 0.2646], ["H", 0.6667, 0.1667, 0.2646], ["H", 0.8333, 0.5, 0.2646], ["H", 0.0, 0.8333, 0.2646], ["H", 0.0, 0.3333, 0.2646], ["O", 0.9933, 0.994, 0.6544], ["O", 0.9763, 0.4306, 0.8709], ["O", 0.3662, 0.6512, 0.6509], ["La", 0.9753, 0.2074, 0.8514], ["La", 0.4278, 0.3655, 0.8592], ["O", 0.7498, 0.9006, 0.7738], ["O", 0.9695, 0.8683, 0.7123], ["O", 0.5125, 0.4817, 0.9633], ["O", 0.0212, 0.5271, 0.9638], ["O", 0.4274, 0.6089, 0.8773], ["O", 0.8866, 0.5101, 0.8147], ["O", 0.7705, 0.7605, 0.8997], ["O", 0.1719, 0.5157, 0.9161], ["Hf", 0.6606, 0.9968, 0.7991], ["O", 0.9147, 0.724, 0.7759], ["O", 0.1596, 0.3265, 0.9619], ["O", 0.1472, 0.1647, 0.728], ["O", 0.5775, 0.1096, 0.7756], ["La", 0.1924, 0.911, 0.8712], ["La", 0.2099, 0.9859, 0.6907], ["O", 0.479, 0.5387, 0.7694], ["La", 0.0064, 0.2075, 0.691], ["O", 0.6845, 0.9219, 0.8414], ["O", 0.8138, 0.1537, 0.6546], ["O", 0.4662, 0.3223, 0.715], ["Hf", 0.1774, 0.6998, 0.9358], ["O", 0.5924, 0.8803, 0.8997], ["O", 0.7449, 0.4067, 0.7479], ["Hf", 0.3125, 0.8451, 0.752], ["O", 0.5901, 0.3173, 0.825], ["O", 0.4626, 0.8124, 0.7764], ["Hf", 0.6393, 0.7495, 0.8672], ["Hf", 0.6521, 0.9878, 0.94], ["Hf", 0.204, 0.5726, 0.872], ["O", 0.2381, 0.9236, 0.7861], ["O", 0.6596, 0.4129, 0.8846], ["O", 0.6048, 0.6017, 0.8351], ["O", 0.8624, 0.1733, 0.7997], ["O", 0.1689, 0.7585, 0.7192], ["O", 0.6831, 0.152, 0.912], ["O", 0.0965, 0.9882, 0.9087], ["La", 0.8134, 0.454, 0.6922], ["O", 0.6523, 0.8242, 0.9632], ["O", 0.492, 0.9947, 0.6522], ["Hf", 0.5513, 0.2173, 0.7396], ["O", 0.9955, 0.4974, 0.6544], ["O", 0.2873, 0.1404, 0.8356], ["Hf", 0.3194, 0.3485, 0.7468], ["O", 0.3659, 0.0306, 0.7305], ["Hf", 0.9283, 0.8069, 0.9295], ["La", 0.5207, 0.2532, 0.9288], ["O", 0.1797, 0.3421, 0.6536], ["O", 0.8362, 0.6723, 0.6529], ["O", 0.1589, 0.6361, 0.775], ["La", 0.9555, 0.3863, 0.7673], ["O", 0.4652, 0.8456, 0.7116], ["O", 0.0057, 0.1946, 0.9044], ["O", 0.2054, 0.4132, 0.845], ["O", 0.3317, 0.6854, 0.9638], ["La", 0.2089, 0.6143, 0.6884], ["O", 0.9968, 0.9952, 0.9617], ["O", 0.1728, 0.8201, 0.6536], ["O", 0.7449, 0.1956, 0.8537], ["O", 0.022, 0.8347, 0.8346], ["O", 0.5036, 0.0033, 0.9631], ["O", 0.7784, 0.9665, 0.7048], ["La", 0.3222, 0.5828, 0.8017], ["O", 0.3314, 0.4869, 0.713], ["O", 0.8356, 0.6777, 0.964], ["O", 0.6625, 0.6375, 0.7], ["Hf", 0.8209, 0.8185, 0.6809], ["O", 0.4259, 0.2577, 0.7727], ["La", 0.5805, 0.7423, 0.7373], ["Hf", 0.7762, 0.3938, 0.8527], ["O", 0.6694, 0.8443, 0.6531], ["O", 0.6994, 0.3342, 0.9636], ["Hf", 0.5707, 0.0285, 0.8729], ["Hf", 0.0595, 0.7203, 0.8062], ["La", 0.9216, 0.3444, 0.9273], ["O", 0.8241, 0.1438, 0.9634], ["O", 0.3325, 0.1805, 0.6533], ["Hf", 0.4168, 0.1193, 0.8071], ["O", 0.6528, 0.3583, 0.6531], ["O", 0.3339, 0.3168, 0.9094], ["O", 0.1621, 0.8378, 0.9638], ["O", 0.0141, 0.6971, 0.9115], ["Hf", 0.1483, 0.1721, 0.9316], ["La", 0.6829, 0.5261, 0.7896], ["La", 0.4166, 0.568, 0.9317], ["O", 0.1944, 0.6892, 0.8374], ["Hf", 0.6226, 0.0008, 0.6843], ["O", 0.3135, 0.1632, 0.962], ["La", 0.9852, 0.9527, 0.7617], ["La", 0.4498, 0.4363, 0.6746], ["O", 0.6618, 0.1803, 0.706], ["O", 0.18, 0.373, 0.7738], ["O", 0.4837, 0.9948, 0.8298], ["O", 0.9891, 0.3952, 0.7144], ["O", 0.2912, 0.776, 0.8965], ["O", 0.4342, 0.0915, 0.8857]]}, "definitions": "The barrier for holes is the channel's valence edge less the insulator's, and that for electrons is the insulator's conduction edge less the channel's. By our own rule, the glass's valence edge passes over one filled level for every 20 anions, which in oxides usually puts it 0.2 to 0.7 eV under the highest, and with nitrogen can put it further. Its conduction edge passes over up to as many empty levels that are spread over fewer than ten atoms.", "run_times": ["r²SCAN and HSE06 on the channel's crystal (8 atoms): 8 s on 16 vCPUs (Intel Xeon).", "melt, quench and vibrations of the glass with PET-MAD, 6 runs (99 atoms): 818 to 2,254 s each on 4 vCPUs (AMD EPYC, Intel Xeon).", "r²SCAN relaxation of the glass in the DFT code, 6 runs (99 atoms): 129 to 934 s each on 16 vCPUs (AMD EPYC, Intel Xeon).", "levels of the glass in the DFT code, once with HSE06 and twice with dielectric-dependent PBE0, 6 runs (99 atoms): 466 to 1,230 s each on 16 vCPUs (AMD EPYC, Intel Xeon).", "melt and quench of the insulator on the channel with PET-MAD, 10 runs (268 atoms): 567 to 1,858 s each on 16 vCPUs (AMD EPYC, Intel Xeon).", "r²SCAN relaxation of the stack in the DFT code, 10 runs (364 atoms): 276 to 1,226 s each on 16 vCPUs (AMD EPYC, Intel Xeon)."]}